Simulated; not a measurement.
{"formula": "Zr2Au3Zn3", "space_group": "R3m", "property": "Mössbauer parameters", "of": {"nucleus": "197Au"}, "method": {"name": "r²SCAN", "program": "dft", "known_error": "Those of linear gold(I) were 11 to 38% too small, and those of square-planar gold(III) up to 1.9 mm/s off, most of all where the measured one is near zero."}, "notes": ["Spin–orbit coupling is left out, which can move the gradients at and beside Au. In our tests it moved some heavy elements' by next to nothing, and Bi's in Bi₂Se₃ by over half.", "The line was fitted to shifts from −1.47 to +2.45 mm/s, so one outside that range may be further off."], "structure": {"cell": {"a": 4.613, "c": 22.637}, "sites": [["Zr", "3a", 0, 0, 0], ["Zr", "3a", 0, 0, 0.5006], ["Au", "3a", 0, 0, 0.122], ["Au", "3a", 0, 0, 0.6282], ["Au", "3a", 0, 0, 0.8747], ["Zn", "3a", 0, 0, 0.2518], ["Zn", "3a", 0, 0, 0.3759], ["Zn", "3a", 0, 0, 0.7498]], "relaxed_in": "r²SCAN", "starting_structure": "a calculated one from the Alexandria database"}, "values": {"sites": {"Au1": {"isomer_shift_mm_per_s": null, "quadrupole_splitting_mm_per_s": 0.7, "Vzz_1e21_V_per_m2": 6.64, "asymmetry": 0, "Vzz_axis": "along c (along its bonds to Zn and Zr)"}, "Au2": {"isomer_shift_mm_per_s": null, "quadrupole_splitting_mm_per_s": -0.36, "Vzz_1e21_V_per_m2": -3.4, "asymmetry": 0, "Vzz_axis": "along c (along its bonds to Zn and Zr)"}, "Au3": {"isomer_shift_mm_per_s": null, "quadrupole_splitting_mm_per_s": -0.06, "Vzz_1e21_V_per_m2": -0.58, "asymmetry": 0, "Vzz_axis": "along c (along its bonds to Zn and Zr)"}}}, "ground_state": {"method": "r²SCAN", "program": "dft", "energy_above_hull_meV_per_atom": 25, "magnetic_order": "none"}, "notes_on_the_results": {"notes": ["The parameters are for atoms at rest. Velocities are for the γ ray of 77.3 keV. The splitting has the sign of eQVzz, for the ground level's tabulated quadrupole moment Q of +547 mb (Stone, IAEA, INDC(NDS)-0833, 2021). A site's number counts its element's sites in the structure's order.", "At Au1 the isomer shift comes out as +4.79 mm/s.", "At Au2 the isomer shift comes out as +4.73 mm/s.", "At Au3 the isomer shift comes out as +4.85 mm/s.", "By Löwdin's projections in the DFT code, Au1's d orbitals hold 9.60 electrons, and dxy + dx²−y² − (dxz + dyz)/2 − dz² is +0.01, with z along the axis of Vzz; Au2's d orbitals hold 9.59 electrons, and dxy + dx²−y² − (dxz + dyz)/2 − dz² is −0.01, with z along the axis of Vzz; Au3's d orbitals hold 9.62 electrons, and dxy + dx²−y² − (dxz + dyz)/2 − dz² is −0.01, with z along the axis of Vzz. These counts move charge from anions to cations, so they compare only between sites with like neighbours, and to about 0.03 electron. A positive imbalance makes Vzz more positive, but uneven p orbitals, which aren't counted, often outweigh it.", "The isomer shift is against a source in Pt, from the density at the nucleus by a straight line that is fitted to the measured shifts of 12 sites. It misses those by nearly a fifth of their range, so the shift isn't given as a value."]}, "run_times": {"this_property": ["r²SCAN single point with electric field gradients (8 atoms, 2,916 k-points): 82 s on 4 vCPUs (Intel Xeon).", "r²SCAN single point with electric field gradients on a coarser k-mesh as a check (8 atoms, 1,372 k-points): 63 s on 4 vCPUs (Intel Xeon).", "r²SCAN single point (8 atoms, 864 k-points): 49 s on 4 vCPUs (AMD EPYC).", "Together these used 13 vCPU-minutes."]}}